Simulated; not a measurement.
{"formula": "C12H14N2O2S2", "space_group": "P-1", "property": "spin–orbit splittings at the band edges", "method": {"name": "r²SCAN with spin–orbit coupling", "program": "dft", "known_error": "In our tests on 11 semiconductors with no atom heavier than tellurium, r²SCAN's split-off energies were typically 5% under the measured ones (in Carrier and Wei, arXiv:cond-mat/0403409), while its gaps are usually too narrow, and its spin splittings have had only one test against measurement (Sakano et al., arXiv:1205.3005)."}, "notes": ["The bands, and so the gap, were made self-consistent with spin–orbit coupling, with no atom moved.", "The crystal has an inversion, which with time reversal keeps every level twofold, so no band's spins are split.", "Coordinates of k are in the reciprocal axes of the conventional cell.", "The remaining notes are on the crystal's structure and ground state.", "In a crystal of molecules, the gap in r²SCAN+rVV10 was typically 35 to 45% narrower than by G₀W₀ in our tests."], "structure": {"cell": {"a": 7.213, "b": 8.005, "c": 11.016, "alpha": 93.04, "beta": 94.95, "gamma": 101.7}, "sites": [["C", "2i", 0.0034, 0.3122, 0.3751], ["C", "2i", 0.0912, 0.3966, 0.2692], ["C", "2i", 0.1145, 0.2095, 0.5603], ["C", "2i", 0.1843, 0.364, 0.9458], ["C", "2i", 0.2445, 0.537, 0.9915], ["C", "2i", 0.2418, 0.1596, 0.77], ["C", "2i", 0.2567, 0.3301, 0.8383], ["C", "2i", 0.2766, 0.1802, 0.6382], ["C", "2i", 0.3615, 0.6322, 0.9181], ["C", "2i", 0.4435, 0.9187, 0.2031], ["C", "2i", 0.4546, 0.1855, 0.6043], ["C", "2i", 0.4756, 0.7736, 0.5165], ["H", "2i", 0.0201, 0.5826, 0.7981], ["H", "2i", 0.0785, 0.6089, 0.5771], ["H", "2i", 0.0897, 0.8123, 0.6522], ["H", "2i", 0.0909, 0.2674, 0.9898], ["H", "2i", 0.0994, 0.0832, 0.7766], ["H", "2i", 0.1833, 0.5202, 0.2995], ["H", "2i", 0.1757, 0.3164, 0.2256], ["H", "2i", 0.2019, 0.5903, 0.0743], ["H", "2i", 0.2743, 0.8465, 0.3377], ["H", "2i", 0.3551, 0.0273, 0.9122], ["H", "2i", 0.3504, 0.8269, 0.5287], ["H", "2i", 0.4304, 0.7656, 0.9305], ["H", "2i", 0.4343, 0.6346, 0.5201], ["H", "2i", 0.4147, 0.1807, 0.4085], ["O", "2i", 0.0501, 0.8291, 0.4137], ["O", "2i", 0.1595, 0.2864, 0.4591], ["N", "2i", 0.3792, 0.0664, 0.827], ["N", "2i", 0.4072, 0.8495, 0.3116], ["S", "2i", 0.2713, 0.988, 0.1194], ["S", "2i", 0.3983, 0.5123, 0.793]], "relaxed_in": "r²SCAN+rVV10", "starting_structure": "a measured one from the Crystallography Open Database"}, "values": {"r²SCAN_gap_without_the_coupling_eV": 2.96, "r²SCAN_gap_with_the_coupling_eV": 2.96, "valence_top_at": "near k = (0, 0.42, −0.17)", "conduction_bottom_at": "near k = (0.17, −0.25, 0.04)", "valence_spin_splitting_meV": 0, "valence_spin_splitting_coefficient_α_eV_Å": 0, "conduction_spin_splitting_meV": 0, "conduction_spin_splitting_coefficient_α_eV_Å": 0}, "ground_state": {"method": "r²SCAN+rVV10", "program": "dft", "energy_above_hull_meV_per_atom": 181, "magnetic_order": "none"}, "notes_on_the_results": {"notes": ["Without the coupling, neither edge is a threefold level that lies clear of the other bands, so no split-off energy is given.", "The remaining notes are on the crystal's structure and ground state.", "Its volume ends 7% smaller than in the measured structure from which it began. The calculation leaves out thermal and zero-point expansion.", "Another structure of this formula, in space group P-1 too, made of separate C₆H₇ONS molecules, lies 29 meV per atom below the crystal."]}, "run_times": {"this_property": ["r²SCAN single point, 2 runs (64 atoms): 23 s (18 k-points) and 43 s (75 k-points) on 16 vCPUs (Intel Xeon).", "r²SCAN single point with band energies, 3 runs (64 atoms, 18 k-points): from 21 s (bands at 96 k-points) to 26 s (bands at 61 k-points) on 16 vCPUs, summing to 68 s.", "r²SCAN+SOC single point with band energies (64 atoms, 18 k-points, with a search for the band edges over many further k-points): 32 s on 16 vCPUs (Intel Xeon).", "Together these used 44 vCPU-minutes."]}}